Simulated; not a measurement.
{"series": "A metal's adatom takes a ligand from the terrace and desorbs (the element that it takes: Cl; the atoms of that element that it already has: 1; its other ligands, which are O atoms: 2; the atoms of that element on the cell's terrace: 4)", "what_changes": "the metal and its face", "about": "These values are gathered from the members' own records, and the series may have further members that aren't given here. A pair of members is compared in the methods that have both. The methods disagree on it if two put it in opposite orders, each by more than any stated margin, and it's otherwise too close to tell if one is within that margin. Signs are counted likewise. A percentage is null where the mean size is within the margin. Agreement between methods doesn't show that they're right.", "quantities": [{"quantity": "the barrier to the ligand's uptake, from the lowest earlier minimum, in eV", "methods_and_checks": ["Plane-wave PAW DFT on slabs in the DFT code, with no zero-point terms. A learned potential proposed the structures, r²SCAN+rVV10 converged them, and any other method is a single point on those. This sort of step hasn't been checked against measurements. In a related check of 14 measured bonds of H, O, Cl and I atoms to metals, r²SCAN+rVV10 overbound by a mean 12% (28% in the four with a halogen), where RPBE erred by 5%. RPBE has no dispersion term, so can put a state that dispersion binds, as it does a large adsorbed molecule, far too high. The methods' agreement is therefore also counted without it. Each member's path starts from just one arrangement. So a difference of several tenths of an eV, or as much as a barrier itself, may only reflect the side from which the ligand comes, or a missed path."], "members": [{"member": "Mo on Mo(110)", "note": "One of its adsorbed product's ligands still sits in a hollow of the terrace. Its path ends 0.21 eV above the lowest adsorbed product found.", "r²SCAN+rVV10": 0.66, "rev-vdW-DF2": 0.55, "RPBE": 0.58}, {"member": "Ru on Ru(0001)", "note": "Its own record lists a doubt. One of its adsorbed product's ligands still sits in a hollow of the terrace. The barrier counts from before a move of 3.9 Å to the path's start, whose own saddle wasn't located. Its path ends 0.29 eV above the lowest adsorbed product found. ", "r²SCAN+rVV10": 0.5, "rev-vdW-DF2": 0.53, "RPBE": 0.66}, {"member": "Ru on Ru(10-10)", "note": "Its own record lists a doubt. The barrier's saddle is that of the approach across the terrace, with the new bond's atoms still 3.4 Å apart. ", "r²SCAN+rVV10": 0.23, "rev-vdW-DF2": 0.23, "RPBE": 0.2}, {"member": "W on W(110)", "note": "Its own record lists a doubt. Its saddle is very loose, or another motion's. At the barrier's saddle another adsorbed Cl moves most. The new bond forms over another saddle than the barrier's, which r²SCAN+rVV10 puts at +0.57 eV from the surface before the step.", "r²SCAN+rVV10": 0.64, "rev-vdW-DF2": 0.55}]}, {"quantity": "the reaction energy of the ligand's uptake, to the lowest adsorbed product found, in eV", "methods_and_checks": ["Plane-wave PAW DFT on slabs in the DFT code, with no zero-point terms. A learned potential proposed the structures, r²SCAN+rVV10 converged them, and any other method is a single point on those. This sort of step hasn't been checked against measurements. In a related check of 14 measured bonds of H, O, Cl and I atoms to metals, r²SCAN+rVV10 overbound by a mean 12% (28% in the four with a halogen), where RPBE erred by 5%. RPBE has no dispersion term, so can put a state that dispersion binds, as it does a large adsorbed molecule, far too high. The methods' agreement is therefore also counted without it."], "members": [{"member": "Mo on Mo(110)", "note": "One of its adsorbed product's ligands still sits in a hollow of the terrace.", "r²SCAN+rVV10": 0.44, "rev-vdW-DF2": 0.36, "RPBE": 0.42}, {"member": "Ru on Ru(0001)", "note": "Its own record lists a doubt. One of its adsorbed product's ligands still sits in a hollow of the terrace.", "r²SCAN+rVV10": -0.03, "rev-vdW-DF2": 0.03, "RPBE": 0.13}, {"member": "Ru on Ru(10-10)", "note": "Its own record lists a doubt.", "r²SCAN+rVV10": 0.11, "rev-vdW-DF2": 0.1, "RPBE": 0.12}, {"member": "W on W(110)", "note": "Its own record lists a doubt.", "r²SCAN+rVV10": 0.5, "rev-vdW-DF2": 0.34}]}, {"quantity": "the desorption energy of the lowest adsorbed product found, in eV", "methods_and_checks": ["Plane-wave PAW DFT on slabs in the DFT code, with no zero-point terms. A learned potential proposed the structures, r²SCAN+rVV10 converged them, and any other method is a single point on those. This sort of step hasn't been checked against measurements. In a related check of 14 measured bonds of H, O, Cl and I atoms to metals, r²SCAN+rVV10 overbound by a mean 12% (28% in the four with a halogen), where RPBE erred by 5%. RPBE has no dispersion term, so can put a state that dispersion binds, as it does a large adsorbed molecule, far too high. The methods' agreement is therefore also counted without it."], "members": [{"member": "Mo on Mo(110)", "note": "One of its adsorbed product's ligands still sits in a hollow of the terrace.", "r²SCAN+rVV10": 5.57, "rev-vdW-DF2": 4.93, "RPBE": 2.66}, {"member": "Ru on Ru(0001)", "note": "Its own record lists a doubt. One of its adsorbed product's ligands still sits in a hollow of the terrace.", "r²SCAN+rVV10": 6.14, "rev-vdW-DF2": 5.44, "RPBE": 3.31}, {"member": "Ru on Ru(10-10)", "note": "Its own record lists a doubt.", "r²SCAN+rVV10": 7.09, "rev-vdW-DF2": 6.38, "RPBE": 3.76}, {"member": "W on W(110)", "note": "Its own record lists a doubt.", "r²SCAN+rVV10": 4.79, "rev-vdW-DF2": 4.34, "RPBE": 2.71}], "agreement": {"margin": 0.03, "all methods but RPBE": {"on_each_member's_sign": {"agree": 4, "disagree": 0}, "on_each_pair's_order": {"agree": 6, "disagree": 0}}, "all methods": {"on_each_member's_sign": {"agree": 4, "disagree": 0}, "on_each_pair's_order": {"agree": 5, "disagree": 1}}, "rev-vdW-DF2 against r²SCAN+rVV10": {"on_each_member's_sign": {"agree": 4, "disagree": 0}, "on_each_pair's_order": {"agree": 6, "disagree": 0}, "mean_difference": -0.625, "mean_absolute_difference_as_percent_of_the_mean_size": 10.6, "mean_absolute_difference_in_changes_between_members_as_percent_of_their_mean_size": 11.2}, "RPBE against r²SCAN+rVV10": {"on_each_member's_sign": {"agree": 4, "disagree": 0}, "on_each_pair's_order": {"agree": 5, "disagree": 1}, "mean_difference": -2.79, "mean_absolute_difference_as_percent_of_the_mean_size": 47.3, "mean_absolute_difference_in_changes_between_members_as_percent_of_their_mean_size": 51.3}}}, {"quantity": "the reaction energy, to the product in the gas, in eV", "methods_and_checks": ["Plane-wave PAW DFT on slabs in the DFT code, with no zero-point terms. A learned potential proposed the structures, r²SCAN+rVV10 converged them, and any other method is a single point on those. This sort of step hasn't been checked against measurements. In a related check of 14 measured bonds of H, O, Cl and I atoms to metals, r²SCAN+rVV10 overbound by a mean 12% (28% in the four with a halogen), where RPBE erred by 5%. RPBE has no dispersion term, so can put a state that dispersion binds, as it does a large adsorbed molecule, far too high. The methods' agreement is therefore also counted without it."], "members": [{"member": "Mo on Mo(110)", "note": "One of its adsorbed product's ligands still sits in a hollow of the terrace.", "r²SCAN+rVV10": 6.01, "rev-vdW-DF2": 5.3, "RPBE": 3.08}, {"member": "Ru on Ru(0001)", "note": "Its own record lists a doubt. One of its adsorbed product's ligands still sits in a hollow of the terrace.", "r²SCAN+rVV10": 6.11, "rev-vdW-DF2": 5.47, "RPBE": 3.45}, {"member": "Ru on Ru(10-10)", "note": "Its own record lists a doubt.", "r²SCAN+rVV10": 7.2, "rev-vdW-DF2": 6.48, "RPBE": 3.88}, {"member": "W on W(110)", "note": "Its own record lists a doubt.", "r²SCAN+rVV10": 5.29, "rev-vdW-DF2": 4.68, "RPBE": 2.88}], "agreement": {"margin": 0.03, "all methods but RPBE": {"on_each_member's_sign": {"agree": 4, "disagree": 0}, "on_each_pair's_order": {"agree": 6, "disagree": 0}}, "all methods": {"on_each_member's_sign": {"agree": 4, "disagree": 0}, "on_each_pair's_order": {"agree": 6, "disagree": 0}}, "rev-vdW-DF2 against r²SCAN+rVV10": {"on_each_member's_sign": {"agree": 4, "disagree": 0}, "on_each_pair's_order": {"agree": 6, "disagree": 0}, "mean_difference": -0.67, "mean_absolute_difference_as_percent_of_the_mean_size": 10.9, "mean_absolute_difference_in_changes_between_members_as_percent_of_their_mean_size": 6.9}, "RPBE against r²SCAN+rVV10": {"on_each_member's_sign": {"agree": 4, "disagree": 0}, "on_each_pair's_order": {"agree": 6, "disagree": 0}, "mean_difference": -2.83, "mean_absolute_difference_as_percent_of_the_mean_size": 46.0, "mean_absolute_difference_in_changes_between_members_as_percent_of_their_mean_size": 51.5}}}]}